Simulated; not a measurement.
{"defect": "N in place of O", "place": "1.4 Å from the electrode's outer plane at interface 1", "stack": "monoclinic HfO₂(010) between Mo(110) electrodes", "series": ["N in place of O, in a stack of monoclinic HfO₂(010) between Mo(110) electrodes, by its depth", "Impurities in place of O at interface 1, in a stack of monoclinic HfO₂(010) between Mo(110) electrodes, by the element", "N in place of O at the interface, for monoclinic HfO₂ between electrodes, by the electrode"], "model": "The clean cell has 243 atoms and an area of 107 Å², with sides of 10.6 and 10.2 Å. It repeats the electrode and the oxide with no vacuum, so it's a shorted capacitor with two interfaces, whose outer planes of metal are 21.0 Å apart. The electrode is 5 atomic planes of bcc Mo(110). It's strained by +2.5% and −1.0% in the plane, to fit the oxide, which has r²SCAN's lattice. The oxide has its exact formula, with no further oxygen for the electrode. From interface 1 to 2, its planes of 8 cations have 8, 16, 16, 16, 16, 16, 16 and 8 O atoms before, between and after them. The learned potential PET-MAD annealed its faces from 2200 K, with springs that kept the electrode whole and the layers from mixing. r²SCAN took the lowest of 3 such stacks, tried 14 local disturbances on it (none of the last round lowered it by over 0.06 eV), and relaxed its atoms and period. It is one model, and a real interface has many structures.", "method": "Plane-wave PAW DFT, with waves that fade out about a cutoff of 510 eV and end at 561, a shifted 2×2×1 k-mesh and 0.2 eV of Gaussian smearing, extrapolated to none. The meta-GGA r²SCAN relaxed all the atoms. The screened hybrid HSE06, the meta-GGA LAK and the GGA PBEsol are single points on its structures. Each functional's last run had a search for lower electronic states, and a free spin unless a note says otherwise. A hybrid gives the oxide the widest gap of these, and is the least suited to the metal. The learned potential PET-MAD relaxed 11 starts at this site. r²SCAN relaxed 2 of the resulting forms. Before r²SCAN's lowest form was chosen, another learned potential relaxed 64 distortions of the best so far, and r²SCAN relaxed 2 of the new forms that it gave. The lattice is the clean stack's. Every formation energy includes r²SCAN's step to a 4×4×1 mesh, which is −0.01 eV. The oxide's band edges are its bulk's in the same functional, lined up by the potential at its inner atoms. The cell is neutral, so any charge on the defect comes from the electrodes, whose Fermi level sets it. Every value is for this cell's 9.4 × 10¹³ defects per cm², with no correction to a lone defect. Inside the oxide that density favours smaller charges, lowers a positive defect's levels and raises a negative one's. No value has vibrations or temperature.", "known_errors": "Against 10 measured barriers for electrons, in stacks with stoichiometric interfaces, HSE06 was 1.34 eV off on average (42% of their size), mostly too low. That failed our check, as it did no better between like cases than predicting no change. Against 8 measured barriers for electrons, in stacks with oxidised interfaces, HSE06 was 0.80 eV off on average (25% of their size), mostly too low. That failed our check, as it did no better between like cases than predicting no change. A defect's shift of the barrier had the measured sign in 9 of 9 cases in HSE06, as a median over sites, though 7 of those medians were under 0.1 eV. No formation energy or size of a shift was checked. Where this model's barriers differ from a real gate's, a defect inside the oxide can take another charge there, and its energy differs by about its charge times that. In r²SCAN, doubling the cell's area (at one k-point) lowered the formation energies of charged defects inside the oxide by 0.07 to 0.21 eV in HfO₂ (four cases, averaging 3.5% of their mean size) and by 0.4 to 0.5 eV in SiO₂ (three, 23%). It moved two in amorphous Al₂O₃ by −0.1 and +0.7 eV, the second of which had rebuilt the small cell's glass, and two at an interface by up to 0.06 eV. A harder search, from other random starts, agreed within 0.02 eV in 22 of 23 sampled cases, and lowered one O vacancy in a glass by 1.4 eV (23%). Both used only PET-MAD. Further starts from another learned potential lowered 5 of 50 cases by over 0.1 eV, by a median of 0.4 eV (19%) and up to 4.8, and the method says whether this case had those. No search annealed, so a lower form can still be missed, above all in a glass.", "conventions": "A formation energy exchanges atoms with N₂ molecules and O₂ molecules. Edges and peaks count from the Fermi level, and the near atoms' places from the defect, with z rising through the oxide from interface 1 to 2. The barrier runs from the Fermi level to the oxide's conduction edge. The bands' shift fades towards a far electrode because the two are shorted. The barrier's shift follows that of the bands back to the nearer interface, and a positive one raises the electrode's effective work function. A peak is one in the density of Kohn–Sham states on the oxide's atoms near the defect, between −5 and +2.8 eV, and isn't a charge transition level. An orbital of both spins that lay wholly on those atoms would count as two states.", "the_site_in_the_clean_stack_in_r²SCAN": [{"atom": "O79", "bonds_angstrom": ["Hf 2.11", "Mo 2.15", "Hf 2.15", "Mo 2.18"], "bader_charge": -1.32}], "formation_energy_eV": {"HSE06": 2.01, "LAK": 2.21, "r²SCAN": 2.1, "PBEsol": 1.89}, "electron_barrier_of_the_clean_interface_eV": {"HSE06": 1.49, "LAK": 1.26, "r²SCAN": 1.12, "PBEsol": 0.87}, "shift_of_that_barrier_eV": {"HSE06": 0.08, "LAK": 0.08, "r²SCAN": 0.07, "PBEsol": 0.07}, "agreement_of_the_functionals": {"formation_energy": "the same sign in all, with a spread of 0.32 eV, or 16% of its mean size", "shift_of_the_barrier": "the same sign in all, with a spread of 0.01 eV, or 13% of its mean size"}, "relaxed_structure": {"r²SCAN": {"bonds_angstrom": {"N244": {"Mo61": 2.07, "Mo62": 2.13, "Hf91": 2.2, "Hf84": 2.24, "Mo73": 2.26}}, "largest_move_of_a_host_atom_angstrom": {"within 5 Å": 0.36, "beyond": 0.18}, "near_atoms_angstrom": {"N244": [0.0, 0.0, 0.0], "Mo61": [-0.76, -1.17, -1.53], "Mo62": [-0.6, 1.61, -1.26], "Hf91": [0.91, 1.37, 1.47], "Hf84": [-1.7, -0.86, 1.18], "Mo73": [1.83, -0.43, -1.24], "O97": [-0.39, 0.07, 2.63], "O78": [2.56, 0.88, 0.25], "O81": [2.07, -1.96, 0.37], "O83": [-0.33, 2.89, 0.51], "O101": [2.28, -0.01, 2.67], "Mo65": [-3.15, 0.94, -1.36], "Mo74": [2.42, 2.26, -1.4], "Mo47": [0.78, 0.59, -3.53], "O92": [-1.44, -2.66, 2.1], "Mo72": [1.63, -3.17, -1.35], "Hf85": [3.61, -0.78, 1.18]}}}, "other_minima_without_the_electronic_search": {"r²SCAN": [{"eV_higher": 0.82, "bonded_to": "three Mo and two Hf"}]}, "electrons": {"HSE06": {"oxide_edges_nearest_the_defect_in_the_clean_stack_eV": {"valence": -4.2, "conduction": 1.49}, "those_edges_as_the_layer_of_defects_shifts_them_eV": {"valence": -4.14, "conduction": 1.55}, "peaks_that_it_adds_in_that_gap": "none found", "bader_electrons_gained_by_the_electrode": -0.26, "bader_charges": {"N244": -1.63, "Mo61": 0.11, "Mo62": 0.5, "Hf91": 2.67, "Hf84": 2.41, "Mo73": 0.61}, "their_changes_from_the_clean_stack": {"Mo61": 0.05, "Mo62": 0.08, "Hf91": -0.07, "Hf84": -0.04, "Mo73": 0.26}, "spin_on_the_near_atoms_muB": 0.0, "shift_of_the_oxide's_bands_eV_by_distance_from_that_interface": {"4 Å": 0.06, "8 Å": 0.05, "11 Å": 0.04, "14 Å": 0.03, "17 Å": 0.01}}, "LAK": {"oxide_edges_nearest_the_defect_in_the_clean_stack_eV": {"valence": -3.54, "conduction": 1.26}, "those_edges_as_the_layer_of_defects_shifts_them_eV": {"valence": -3.49, "conduction": 1.32}, "peaks_that_it_adds_in_that_gap": "none found", "bader_electrons_gained_by_the_electrode": -0.28, "bader_charges": {"N244": -1.67, "Mo61": 0.12, "Mo62": 0.51, "Hf91": 2.67, "Hf84": 2.43, "Mo73": 0.61}, "their_changes_from_the_clean_stack": {"Mo61": 0.07, "Mo62": 0.11, "Hf91": -0.06, "Hf84": -0.03, "Mo73": 0.29}, "spin_on_the_near_atoms_muB": 0.0, "shift_of_the_oxide's_bands_eV_by_distance_from_that_interface": {"4 Å": 0.05, "8 Å": 0.05, "11 Å": 0.04, "14 Å": 0.02, "17 Å": 0.01}}, "r²SCAN": {"oxide_edges_nearest_the_defect_in_the_clean_stack_eV": {"valence": -3.47, "conduction": 1.12}, "those_edges_as_the_layer_of_defects_shifts_them_eV": {"valence": -3.41, "conduction": 1.17}, "peaks_that_it_adds_in_that_gap": "none found", "bader_electrons_gained_by_the_electrode": -0.25, "bader_charges": {"N244": -1.61, "Mo61": 0.11, "Mo62": 0.5, "Hf91": 2.62, "Hf84": 2.37, "Mo73": 0.62}, "their_changes_from_the_clean_stack": {"Mo61": 0.05, "Mo62": 0.08, "Hf91": -0.07, "Hf84": -0.03, "Mo73": 0.26}, "spin_on_the_near_atoms_muB": 0.0, "shift_of_the_oxide's_bands_eV_by_distance_from_that_interface": {"4 Å": 0.05, "8 Å": 0.05, "11 Å": 0.04, "14 Å": 0.02, "17 Å": 0.01}}, "PBEsol": {"oxide_edges_nearest_the_defect_in_the_clean_stack_eV": {"valence": -3.1, "conduction": 0.87}, "those_edges_as_the_layer_of_defects_shifts_them_eV": {"valence": -3.05, "conduction": 0.92}, "peaks_that_it_adds_in_that_gap": "none found", "bader_electrons_gained_by_the_electrode": -0.23, "bader_charges": {"N244": -1.52, "Mo61": 0.11, "Mo62": 0.48, "Hf91": 2.5, "Hf84": 2.25, "Mo73": 0.61}, "their_changes_from_the_clean_stack": {"Mo61": 0.04, "Mo62": 0.06, "Hf91": -0.07, "Hf84": -0.03, "Mo73": 0.24}, "spin_on_the_near_atoms_muB": 0.0, "shift_of_the_oxide's_bands_eV_by_distance_from_that_interface": {"4 Å": 0.05, "8 Å": 0.04, "11 Å": 0.04, "14 Å": 0.02, "17 Å": 0.01}}}, "run_times": ["search of the defect's forms with the learned potential PET-MAD (243 atoms): 166 s on 16 vCPUs (Intel Xeon).", "relaxation with r²SCAN, 5 runs (243 atoms): 127 to 1,572 s each on 16 vCPUs (AMD EPYC, Intel Xeon).", "single point with r²SCAN, 4 runs (243 atoms): 264 to 1,537 s each on 32 vCPUs (AMD EPYC).", "relaxations with a learned potential, and not DFT (243 atoms): 12 s on one shared H100.", "single point with HSE06 (243 atoms): 222 s on one H200.", "single point with HSE06 (243 atoms): 319 s on one H100.", "single point with LAK, 2 runs (243 atoms): 887 to 1,888 s each on 32 vCPUs (AMD EPYC).", "single point with PBEsol, 2 runs (243 atoms): 430 to 891 s each on 32 vCPUs (AMD EPYC)."]}